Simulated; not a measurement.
{"formula": "ZnVO3F", "space_group": "P2_1/m", "property": "Bader charges", "method": {"name": "r²SCAN, with Bader's analysis of the density", "program": "our DFT code", "known_error": "In our tests on over 100 crystals, our DFT code's and VASP's mean charges of an element differed by 0.01 e in the median, and by about 0.3 e at most, in perchlorates, where our DFT code's match a calculation with all the electrons."}, "notes": ["Sites are numbered by element in the order of the structure's list, and are given only where an element's atoms differ by 0.05 e or more.", "A Bader charge is not an oxidation state: in a salt it's usually smaller, and in an alloy it also counts how the atoms share the space.", "Our own script averages the atoms' charges, and gives any maximum of the density on a bond between two like atoms of a non-metal or metalloid to those atoms.", "The remaining notes are on the crystal's structure and ground state.", "In our tests on thirteen oxides of pentavalent V, the gap in r²SCAN was from 13% narrower than the measured one to 30% wider, and more often wider."], "values": {"mean_charges_e": {"Zn": 1.47, "V": 2.35, "O": -1.02, "F": -0.76}, "charges_of_unlike_sites_e": {"O1": -1.11, "O2": -0.87, "O3": -1.08}, "mean_basin_volumes_Å3": {"Zn": 8.9, "V": 6.5, "O": 12.5, "F": 12.2}}, "structure": {"cell": {"a": 6.295, "b": 3.408, "c": 6.534, "beta": 111.3}, "sites": [["Zn", "2e", 0.1566, 0.25, 0.2056], ["V", "2e", 0.3214, 0.25, 0.7804], ["O", "2e", 0.0958, 0.25, 0.8798], ["O", "2e", 0.1893, 0.25, 0.5165], ["O", "2e", 0.5835, 0.25, 0.147], ["F", "2e", 0.6437, 0.25, 0.7385]], "relaxed_in": "r²SCAN", "starting_structure": "a calculated one from the Open Quantum Materials Database"}, "ground_state": {"method": "r²SCAN", "program": "our DFT code", "energy_above_hull_meV_per_atom": 15, "magnetic_order": "none"}, "notes_on_the_results": {"notes": ["The remaining notes are on the crystal's structure and ground state.", "The crystal's relaxation began in space group P-1 with 12 atoms in the primitive cell, and ended within 0.03 Å of the higher symmetry of space group P2_1/m."]}, "run_times": {"this_property": ["Our DFT code, r²SCAN single point with Bader charges (12 atoms, 300 k-points): 12 s on 16 vCPUs (AMD EPYC)."]}}